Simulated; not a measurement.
{"material": "amorphous SiO₂/largely crystalline HfO₂ with an oxide layer of 75% Zr and 25% Sc", "family": "dipole layers between amorphous silica and largely crystalline hafnia", "design": {"dopant": "Zr", "codopant": "Sc", "share": 25}, "added_cations_1e14_per_cm2": {"Sc": 1.81, "Zr": 5.44}, "method": "Learned potentials made this structure. NEP89 quenched the two films, and PET-MAD relaxed them, and then, with every mass set to 25 u, melted the middle of the stack at 5000 K, held it at 3200 K for 4.5 ps, cooled it to 1400 K in 9 ps and then to 100 K, and relaxed it. r²SCAN at 500 eV (PAW, Γ point, dipole correction) then relaxed it for up to 12 steps, towards 0.12 eV/Å. Atoms tagged 0 stayed where the potentials put them, and those tagged 2 moved as one body. The undoped stacks' and crystalline oxides' values were calculated beforehand in the DFT code, with the same PAW files. A threshold shift is the vacuum step of a blank, which is the same stack with a layer of HfO₂, less this stack's.", "check_against_measurements": "This method missed its check: for six elements, differences between mean shifts were 0.32 V off, where 0.25 was allowed and predicting no change gives 0.44. That supports a large change's direction, and not its size. The other quantities are unchecked. Measured with Sc alone, in other stacks: −0.05 V for a whole film of its oxide, with fixed charge taken out (Adachi et al., ECS Transactions 11(4), 157, 2007). No measured shift was compared for Zr.", "limits": "There is no silicon channel, gate metal or fixed charge, and the layer was put at the interface by hand. The potentials have no explicit long-range electrostatics. PET-MAD's energies favour large dipoles more than r²SCAN's do, so it probably exaggerates differences between layers. The slab's free faces can set its gap. The melt's height is fixed by an assumed volume for each oxide, which the added thickness mostly repeats.", "note": "This is one small glass. Its step scatters from glass to glass by 0.6 to 1.2 V, depending on the layer, so only the mean of many is a prediction. A state's shares are as the DFT code divides it among the atoms, and another division would give other shares.", "zero_of_the_shifts": "The blank only adds HfO₂ to HfO₂, which should shift nothing, yet its vacuum step lies 0.26 ± 0.05 V from that of the stack with no layer, for an unknown cause. So the zero of these shifts is unsure by about that much, and those from the blank were mostly more negative than the measured ones. This layer's mean shift is negative from the blank and positive from the stack with no layer, so the calculation doesn't show which way it moves a threshold.", "threshold_shift_of_all_cells_V": {"mean": -0.095, "standard_error": 0.066, "cells": 127, "mean_from_the_stack_with_no_layer": 0.167}, "r2SCAN": {"vacuum_step_hafnia_less_silica_eV": -0.75, "slab_gap_eV": 3.394, "highest_filled_state_shares": {"Si": 0.0, "O": 0.94, "Hf": 0.06, "Sc": 0.0, "Zr": 0.0}, "lowest_empty_state_shares": {"Si": 0.01, "O": 0.37, "Hf": 0.09, "Sc": 0.06, "Zr": 0.48}, "threshold_shift_V": -0.79, "largest_force_left_eV_per_angstrom": 0.076, "dopants": {"Sc": {"effective_coordination_number": 3.59, "oxygen_bond_angstrom": 2.016, "share_of_its_oxygens_on_Si": 0.57, "share_of_its_oxygens_on_Hf": 0.29}, "Zr": {"effective_coordination_number": 5.37, "oxygen_bond_angstrom": 2.092, "share_of_its_oxygens_on_Si": 0.19, "share_of_its_oxygens_on_Hf": 0.69}}, "Si_O_Si_bridges": 44, "oxygens_on_one_Si": 8, "O_O_bonds": 0}, "structure_from_the_learned_potentials": {"cell_angstrom": [10.5, 10.5, 30.0], "elements": "Si O Si O O O O Si Si Si O Si Si O O O O O Si O O O Si Si O O Si O O Si Si O Si O O O O O Si O O Si O O O O O Si Si O O O O Si Si O O O O O O Si Si O O O O Si O Si O O O Hf Hf O Hf Hf O Hf Hf O O O O O O O O O Hf Hf Hf O O O O O O O Hf Hf Hf Hf O O O O Hf O O O Hf O O Hf O O O O O Hf O O O O O Hf O O O O Hf O Hf Hf Hf Hf O O O O O Hf O O O Sc O O O Zr O O O Zr O O Zr O Zr Zr O O Sc O Zr", "tags": "11111001000011011001110101010110000100111000010100101100000111001011101122211121121121111122211112121112121211111212221211212212111211111211122111111111111111111111111", "positions_angstrom": [[6.412, 6.721, 10.018], [9.469, 7.615, 10.945], [1.733, 4.287, 10.952], [8.96, 5.679, 15.18], [7.193, 0.399, 10.075], [4.228, 0.771, 6.324], [3.615, 0.023, 8.679], [0.194, 6.73, 10.44], [8.544, 1.323, 6.44], [1.654, 8.799, 6.945], [7.317, 7.693, 6.422], [6.32, 3.353, 6.476], [7.035, 5.48, 12.717], [7.795, 3.432, 9.929], [10.498, 6.438, 8.866], [5.789, 5.912, 13.6], [6.68, 5.556, 11.123], [3.289, 8.769, 6.775], [4.272, 9.977, 7.294], [6.963, 8.049, 10.772], [0.715, 9.847, 12.287], [1.249, 7.546, 13.639], [1.027, 1.058, 6.156], [6.244, 3.273, 9.464], [3.034, 5.487, 8.341], [5.522, 2.324, 10.574], [7.544, 6.204, 7.064], [1.462, 7.574, 10.975], [8.376, 9.32, 8.305], [6.054, 0.911, 11.072], [7.026, 10.098, 13.498], [3.107, 3.1, 7.451], [0.102, 6.146, 7.286], [7.594, 2.522, 5.892], [7.888, 10.376, 6.024], [10.033, 1.858, 11.749], [9.104, 5.886, 6.757], [1.35, 9.315, 8.486], [4.216, 9.988, 12.785], [9.765, 10.378, 10.167], [0.27, 5.18, 11.131], [2.081, 4.222, 7.986], [1.308, 1.248, 7.761], [0.946, 4.78, 6.978], [2.177, 1.953, 5.378], [1.852, 3.308, 12.187], [8.712, 1.345, 8.085], [8.183, 7.918, 11.841], [7.343, 9.203, 7.025], [6.665, 4.953, 6.484], [3.621, 0.695, 13.697], [1.139, 9.95, 5.898], [5.716, 6.569, 18.458], [4.008, 5.551, 9.618], [8.544, 0.18, 9.209], [5.803, 9.532, 7.416], [6.145, 2.661, 7.955], [0.892, 7.412, 6.636], [7.179, 6.339, 8.643], [7.702, 3.972, 12.885], [1.499, 3.697, 9.438], [0.297, 0.527, 11.231], [2.012, 0.276, 8.873], [4.918, 3.121, 5.64], [3.063, 5.228, 10.902], [10.025, 1.533, 5.796], [1.669, 0.783, 10.359], [1.606, 8.464, 12.36], [5.189, 4.492, 9.37], [3.613, 2.255, 6.15], [4.816, 6.946, 9.773], [4.803, 10.452, 11.338], [2.032, 9.607, 22.774], [9.038, 7.935, 23.904], [0.299, 5.499, 22.295], [0.24, 1.18, 17.483], [9.036, 2.612, 21.703], [8.718, 4.109, 16.341], [9.047, 4.509, 22.801], [3.927, 5.407, 18.337], [6.034, 8.04, 20.337], [7.288, 6.69, 24.032], [5.5, 1.34, 19.539], [1.705, 9.601, 19.556], [5.536, 1.543, 23.478], [4.102, 8.829, 20.116], [0.583, 6.278, 20.16], [7.506, 3.496, 17.892], [3.55, 1.621, 17.738], [9.128, 9.967, 18.59], [3.779, 0.208, 23.311], [7.28, 0.207, 23.322], [5.535, 7.944, 23.897], [7.253, 9.384, 20.954], [3.75, 3.509, 21.323], [8.71, 2.318, 15.458], [6.722, 4.058, 15.518], [3.79, 9.13, 24.614], [4.237, 9.821, 17.504], [9.038, 1.539, 23.494], [0.148, 0.493, 19.441], [1.689, 2.604, 17.512], [3.561, 0.262, 19.396], [3.799, 5.502, 22.294], [3.715, 6.105, 20.347], [2.037, 1.543, 23.476], [2.169, 4.357, 18.456], [2.027, 7.036, 22.097], [7.072, 5.031, 19.092], [3.702, 0.968, 21.394], [9.013, 1.702, 19.835], [5.556, 9.397, 13.584], [1.999, 2.59, 21.681], [5.549, 4.516, 22.791], [4.477, 4.034, 16.9], [0.278, 0.205, 23.321], [5.529, 7.035, 22.092], [3.788, 6.688, 24.035], [0.575, 6.864, 16.53], [0.284, 9.125, 24.622], [7.468, 0.285, 14.853], [7.445, 0.306, 19.558], [7.278, 9.128, 24.622], [1.871, 1.776, 19.531], [2.048, 4.513, 22.792], [0.289, 6.684, 24.041], [7.236, 1.364, 21.562], [7.303, 5.5, 22.294], [6.514, 9.034, 18.607], [6.762, 1.031, 12.597], [0.088, 3.946, 17.184], [5.537, 9.608, 22.762], [5.633, 2.418, 17.719], [0.31, 1.028, 21.485], [0.596, 5.7, 18.238], [2.179, 7.169, 15.358], [5.534, 2.63, 21.647], [2.034, 7.939, 23.902], [7.34, 3.81, 20.928], [7.307, 6.402, 20.475], [0.282, 3.606, 21.213], [9.041, 7.032, 22.096], [9.032, 9.603, 22.776], [2.305, 7.681, 20.149], [5.313, 4.053, 19.221], [3.181, 8.818, 12.46], [8.136, 6.676, 12.866], [2.845, 3.056, 13.859], [5.341, 1.544, 15.808], [2.816, 5.097, 14.642], [4.119, 6.655, 16.352], [6.682, 2.384, 14.468], [8.823, 5.901, 17.899], [2.829, 9.042, 15.462], [4.813, 3.3, 13.884], [5.451, 8.203, 17.132], [9.474, 9.202, 15.869], [6.963, 7.839, 15.991], [3.55, 0.433, 15.831], [7.194, 0.961, 17.574], [8.891, 0.43, 16.568], [8.897, 7.32, 16.22], [2.378, 6.9, 18.306], [2.222, 2.072, 15.59], [9.047, 3.512, 11.404], [8.164, 9.266, 12.728], [4.823, 5.028, 15.092]]}, "structure_after_r2SCAN": {"cell_angstrom": [10.5, 10.5, 30.0], "elements": "Si O Si O O O O Si Si Si O Si Si O O O O O Si O O O Si Si O O Si O O Si Si O Si O O O O O Si O O Si O O O O O Si Si O O O O Si Si O O O O O O Si Si O O O O Si O Si O O O Hf Hf O Hf Hf O Hf Hf O O O O O O O O O Hf Hf Hf O O O O O O O Hf Hf Hf Hf O O O O Hf O O O Hf O O Hf O O O O O Hf O O O O O Hf O O O O Hf O Hf Hf Hf Hf O O O O O Hf O O O Sc O O O Zr O O O Zr O O Zr O Zr Zr O O Sc O Zr", "tags": "11111001000011011001110101010110000100111000010100101100000111001011101122211121121121111122211112121112121211111212221211212212111211111211122111111111111111111111111", "positions_angstrom": [[6.409, 6.744, 10.014], [9.459, 7.628, 10.91], [1.736, 4.308, 10.948], [8.977, 5.72, 15.178], [7.193, 0.411, 10.064], [4.228, 0.771, 6.324], [3.615, 0.023, 8.679], [0.202, 6.757, 10.436], [8.544, 1.323, 6.44], [1.654, 8.799, 6.945], [7.317, 7.693, 6.422], [6.32, 3.353, 6.476], [7.046, 5.509, 12.71], [7.797, 3.47, 9.913], [10.498, 6.438, 8.866], [5.812, 5.95, 13.601], [6.674, 5.579, 11.119], [3.289, 8.769, 6.775], [4.272, 9.977, 7.294], [6.96, 8.073, 10.763], [0.722, 9.877, 12.292], [1.28, 7.588, 13.645], [1.027, 1.058, 6.156], [6.247, 3.292, 9.458], [3.034, 5.487, 8.341], [5.535, 2.349, 10.573], [7.544, 6.204, 7.064], [1.46, 7.61, 10.974], [8.376, 9.32, 8.305], [6.064, 0.933, 11.067], [7.054, 10.128, 13.485], [3.107, 3.1, 7.451], [0.102, 6.146, 7.286], [7.594, 2.522, 5.892], [7.888, 10.376, 6.024], [10.035, 1.881, 11.729], [9.104, 5.886, 6.757], [1.35, 9.315, 8.486], [4.239, 10.012, 12.78], [9.766, 10.389, 10.166], [0.285, 5.208, 11.125], [2.081, 4.222, 7.986], [1.308, 1.248, 7.761], [0.946, 4.78, 6.978], [2.177, 1.953, 5.378], [1.848, 3.326, 12.178], [8.712, 1.345, 8.085], [8.189, 7.941, 11.822], [7.343, 9.203, 7.025], [6.665, 4.953, 6.484], [3.654, 0.72, 13.692], [1.139, 9.95, 5.898], [5.753, 6.611, 18.44], [4.012, 5.564, 9.613], [8.544, 0.18, 9.209], [5.803, 9.532, 7.416], [6.145, 2.661, 7.955], [0.892, 7.412, 6.636], [7.179, 6.339, 8.643], [7.709, 3.997, 12.867], [1.499, 3.709, 9.437], [0.3, 0.544, 11.226], [2.012, 0.276, 8.873], [4.918, 3.121, 5.64], [3.067, 5.247, 10.897], [10.025, 1.533, 5.796], [1.668, 0.798, 10.352], [1.622, 8.496, 12.36], [5.189, 4.504, 9.358], [3.613, 2.255, 6.15], [4.816, 6.96, 9.755], [4.812, 10.479, 11.328], [2.074, 9.658, 22.76], [9.08, 7.987, 23.89], [0.341, 5.55, 22.282], [0.277, 1.223, 17.467], [9.078, 2.658, 21.698], [8.754, 4.145, 16.341], [9.089, 4.561, 22.788], [3.962, 5.45, 18.327], [6.08, 8.08, 20.315], [7.33, 6.742, 24.018], [5.538, 1.396, 19.535], [1.739, 9.648, 19.567], [5.578, 1.595, 23.465], [4.142, 8.879, 20.097], [0.627, 6.326, 20.145], [7.531, 3.552, 17.874], [3.583, 1.66, 17.729], [9.167, 10.012, 18.573], [3.821, 0.259, 23.297], [7.322, 0.259, 23.309], [5.577, 7.995, 23.884], [7.288, 9.427, 20.941], [3.792, 3.56, 21.317], [8.744, 2.365, 15.439], [6.749, 4.084, 15.51], [3.832, 9.181, 24.6], [4.276, 9.878, 17.503], [9.08, 1.591, 23.481], [0.186, 0.536, 19.428], [1.722, 2.653, 17.505], [3.59, 0.309, 19.397], [3.84, 5.554, 22.281], [3.761, 6.157, 20.328], [2.079, 1.595, 23.463], [2.206, 4.412, 18.433], [2.069, 7.088, 22.084], [7.107, 5.077, 19.085], [3.732, 1.015, 21.379], [9.055, 1.744, 19.826], [5.586, 9.422, 13.562], [2.039, 2.641, 21.672], [5.591, 4.568, 22.778], [4.506, 4.063, 16.89], [0.319, 0.257, 23.308], [5.571, 7.087, 22.078], [3.83, 6.74, 24.021], [0.614, 6.906, 16.513], [0.326, 9.177, 24.609], [7.5, 0.322, 14.832], [7.482, 0.344, 19.544], [7.32, 9.18, 24.609], [1.894, 1.834, 19.516], [2.09, 4.565, 22.779], [0.331, 6.736, 24.027], [7.275, 1.41, 21.549], [7.345, 5.551, 22.28], [6.543, 9.083, 18.587], [6.779, 1.056, 12.58], [0.125, 3.99, 17.172], [5.579, 9.66, 22.748], [5.671, 2.456, 17.716], [0.353, 1.077, 21.472], [0.632, 5.749, 18.23], [2.231, 7.195, 15.35], [5.578, 2.681, 21.636], [2.076, 7.99, 23.889], [7.386, 3.86, 20.912], [7.338, 6.45, 20.463], [0.321, 3.658, 21.2], [9.083, 7.084, 22.082], [9.074, 9.654, 22.763], [2.35, 7.731, 20.137], [5.352, 4.1, 19.203], [3.197, 8.853, 12.442], [8.152, 6.698, 12.843], [2.861, 3.108, 13.859], [5.372, 1.577, 15.8], [2.845, 5.134, 14.635], [4.157, 6.672, 16.352], [6.711, 2.416, 14.459], [8.867, 5.939, 17.889], [2.959, 9.038, 15.437], [4.831, 3.331, 13.892], [5.475, 8.242, 17.115], [9.523, 9.245, 15.852], [7.001, 7.886, 15.983], [3.59, 0.479, 15.83], [7.242, 1.019, 17.564], [8.938, 0.474, 16.553], [8.937, 7.361, 16.22], [2.413, 6.957, 18.291], [2.271, 2.124, 15.584], [9.053, 3.541, 11.387], [8.184, 9.295, 12.703], [4.858, 5.059, 15.098]]}, "run_times": ["melt and quench of 2 cells with the learned potential PET-MAD, 64 runs (167 atoms): 2,352 to 5,204 s each on 4 vCPUs (AMD EPYC, Intel Xeon).", "r²SCAN relaxation, 128 runs (167 atoms): 99 to 1,208 s each on 16 vCPUs (AMD EPYC, Intel Xeon).", "HSE06 single point, 4 runs (167 atoms): 460 to 646 s each on 16 vCPUs (AMD EPYC)."]}